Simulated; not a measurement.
{"material": "amorphous Si₇₇B₁₂Zr₁₁ oxide", "nominal_atomic_percent": {"B": 4.08, "O": 65.99, "Si": 26.19, "Zr": 3.74}, "how_its_cells_were_made": "The learned potential PET-MAD-S 1.6 cooled 6 melts of about 100 atoms (starting temperature 4100 to 4500 K) at 110 to 120 K/ps, with its pressure corrected to DFT's, to 45% of their starting temperature, and then to 300 K in a few ps. VASP, in r²SCAN+rVV10 without spin, then relaxed each glass's atoms and volume at 0 K. Springs kept the hot anions from pairing. So fast a quench leaves more disorder than a real glass has, and the composition may really crystallise or unmix.", "cells": 6, "density": {"method": "The volume that VASP's r²SCAN+rVV10 gave after the learned potential's quench.", "known_error": "It was 4% from the measured density (root mean square) in 45 oxide glasses and dense films.", "g_per_cm3": 2.52}, "thermal_conductivity": {"method": "Calculated by the harmonic theory of Allen and Feldman, in r²SCAN+rVV10 without spin, by our plane-wave PAW DFT code. That relaxed each cell's atoms again at its volume, to 0.003 eV/Å, and found its force constants by perturbation theory, at 500 eV and Γ. They were interpolated to 4×4×4 wavevectors, with the long-ranged forces of the Born charges. A mode's diffusivity sums its couplings to the others by the heat flux, and we gave that sum's delta function a Gaussian's standard deviation of 1.5 meV, which is four spacings of the lower half of the modes. The modes have Bose–Einstein statistics, and the structure is frozen at every temperature. Anharmonicity, the long free paths of sound waves, any electrons' heat and a film's interfaces are left out.", "known_error": "It usually reads low, and it failed its check on films. For about 55 bulk oxide glasses at room temperature, it gave a median 0.8 of the measured value, and 0.65 to 1.1 for eight in ten. About a quarter of those were measured as diffusivities, which we multiplied by our own heat capacities. For 19 oxide and nitride films the median was 0.8 too, but that range was 0.5 to 1.6, and it predicted the changes between one laboratory's films no better than assuming none. In–Zn and In–Ga–Zn oxides read 0.45 to 0.75, and no oxide of Hf or Zr could be checked. Other temperatures are nearly unchecked, and the cold values can be much lower still, as Si₃N₄'s was at 100 K.", "numerical_tests": "In tests on three to fourteen oxide cells each, other k-points, a higher cutoff or HSE06 moved the value at 300 K by under 2%. Twice the atoms moved Al₂O₃'s by 2%, and SiO₂'s by −1 ± 8%. VASP's force constants, with our own sum, agreed within 3% in two cells.", "cautions": ["Some of these results are doubtful; see the notes after them."], "at_300_k_w_per_m_k": 0.819, "its_standard_error_over_the_cells": 0.03, "by_cell_at_300_k_w_per_m_k": {"1": 0.747, "2": 0.857, "3": 0.9, "4": 0.842, "5": 0.821, "6": 0.745}, "thermal_diffusivity_at_300_k_mm2_per_s": 0.474, "by_temperature_w_per_m_k": {"100 K": 0.437, "150 K": 0.586, "200 K": 0.689, "250 K": 0.763, "300 K": 0.819, "400 K": 0.897, "500 K": 0.948, "600 K": 0.981}, "notes_on_the_results": {"cautions": ["In cells 2 and 4, some interpolated modes away from Γ are imaginary, and are left out."]}}, "minimum_thermal_conductivity": {"method": "Cahill and Pohl's formula, for comparison, with the speeds of sound from Voigt's averages of VASP's r²SCAN+rVV10 elastic constants. For those a learned potential proposed how the ions follow a strain.", "known_error": "For about 75 oxides and nitrides, the value at 300 K was a median 1.0 times the measured one, and 0.7 to 1.6 for eight in ten. Such cells' Young's moduli average about a fifth under the measured ones, so the speeds are probably a tenth low.", "longitudinal_and_transverse_speeds_km_per_s": [5.42, 3.14], "at_300_k_w_per_m_k": 0.97, "at_high_temperature_w_per_m_k": 1.1}, "thermodynamics": {"method": "Our harmonic sums over the same r²SCAN+rVV10 modes of our DFT code, at constant volume.", "known_error": "They weren't checked against measurements. They leave out anharmonicity, expansion, the glass transition and the configurational entropy.", "heat_capacity_j_per_g_k": {"100 K": 0.256, "150 K": 0.393, "200 K": 0.508, "250 K": 0.604, "300 K": 0.685, "400 K": 0.81, "500 K": 0.895, "600 K": 0.954}, "vibrational_entropy_at_300_k_j_per_k_and_mole_of_atoms": 14.8, "zero_point_energy_mev_per_atom": 103.0}, "vibrations": {"method": "Our sums over the same harmonic r²SCAN+rVV10 modes and Allen–Feldman diffusivities of our DFT code, with the cells pooled. A participation ratio is 1 where all atoms share a mode's energy equally.", "known_error": "They weren't checked against measurements. In four cells of various glasses, VASP's wavenumbers agreed within about 5 cm⁻¹ (root mean square). So small a cell describes the lowest band poorly, and overstates a localised mode's participation ratio.", "columns": ["per cent of the modes", "their mean diffusivity in mm²/s", "per cent of the conductivity at 300 K", "their mean participation ratio at Γ", "per cent of the infrared intensity at Γ, by the Born charges of every cell"], "by_wavenumber_per_cm": {"0 to 100": [7.0, 0.882, 21.4, 0.43, 0.1], "100 to 200": [12.1, 0.724, 29.5, 0.47, 0.4], "200 to 300": [12.1, 0.502, 19.0, 0.43, 1.6], "300 to 400": [12.5, 0.364, 12.8, 0.45, 4.6], "400 to 500": [10.7, 0.297, 7.8, 0.43, 8.8], "500 to 600": [6.4, 0.211, 2.8, 0.31, 3.2], "600 to 700": [5.5, 0.215, 2.0, 0.27, 3.9], "700 to 800": [5.9, 0.264, 2.1, 0.28, 5.0], "800 to 900": [5.3, 0.135, 0.8, 0.19, 5.6], "900 to 1000": [4.8, 0.104, 0.4, 0.12, 14.8], "1000 to 1100": [7.2, 0.19, 0.8, 0.18, 28.5], "1100 to 1200": [6.0, 0.264, 0.7, 0.19, 11.8], "1200 to 1300": [2.2, 0.16, 0.1, 0.1, 2.8], "1300 to 1400": [1.1, 0.123, 0.0, 0.05, 4.0], "1400 to 1500": [0.9, 0.132, 0.0, 0.04, 3.5], "1500 to 1600": [0.3, 0.062, 0.0, 0.02, 1.3]}}, "dielectric_response": {"method": "Perturbation theory in r²SCAN+rVV10 by our DFT code, on a shifted 2×2×2 mesh, with the ions' part from the harmonic modes at Γ. One soft mode can dominate that part in a cell, so these are medians over every cell.", "known_error": "These weren't themselves checked against measurements. In 356 oxide cells both constants were a median 2% above those of a method in VASP, whose static constant erred by about 25% against measured oxides. That one was 1.6 to 1.8 times too high for five of nine films with much La or Zr, and only 0.4 to 0.6 of the four highest measured constants, those of Nb₂O₅, SrTa₂O₆, LaLuO₃ and a bismuth borate.", "electronic_dielectric_constant": 2.38, "static_dielectric_constant": 4.83, "mean_born_charges_e": {"B": 2.3, "O": -1.71, "Si": 3.33, "Zr": 4.31}}, "run_times": ["r²SCAN+rVV10 relaxation, perturbation theory with a field and Allen–Feldman sums in our DFT code, 6 runs (97 to 100 atoms): 415 to 531 s each on 16 vCPUs (AMD EPYC)."]}